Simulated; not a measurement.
{"formula": "CdIn4As4S", "space_group": "R3m", "property": "electric field gradients and quadrupole couplings", "method": {"name": "r²SCAN+rVV10", "program": "dft", "known_error": "In our tests on 74 crystals, 83 quadrupole couplings of various elements lay typically 10% from the measured ones, and within 25% four times in five, though small ones can be far off."}, "notes": ["The gradients are for atoms at rest. Vzz is the tensor's principal value of largest size. A coupling is the size of eQVzz/h, for the isotope's tabulated quadrupole moment Q (Stone, IAEA, INDC(NDS)-0833, 2021). A site's number counts its element's sites in the structure's order.", "Spin–orbit coupling is left out, which can move the gradients at and beside In. In our tests it moved some heavy elements' by next to nothing, and Bi's in Bi₂Se₃ by over half."], "caution": "The crystal's structure or ground state is in some doubt; see the notes after the results.", "structure": {"cell": {"a": 4.275, "c": 52.262}, "sites": [["Cd", "3a", 0, 0, 0], ["In", "3a", 0, 0, 0.1996], ["In", "3a", 0, 0, 0.3983], ["In", "3a", 0, 0, 0.6003], ["In", "3a", 0, 0, 0.7988], ["As", "3a", 0, 0, 0.1489], ["As", "3a", 0, 0, 0.5496], ["As", "3a", 0, 0, 0.7481], ["As", "3a", 0, 0, 0.9504], ["S", "3a", 0, 0, 0.3504]], "relaxed_in": "r²SCAN+rVV10", "starting_structure": "a calculated one from the Materials Project"}, "values": {"sites": {"Cd": {"Vzz_1e21_V_per_m2": -6.85, "asymmetry": 0.0}, "In1": {"Vzz_1e21_V_per_m2": 2.84, "asymmetry": 0.0, "isotope": "115In", "quadrupole_coupling_size_MHz": 53.1, "highest_NQR_line_MHz": 8.85}, "In2": {"Vzz_1e21_V_per_m2": 4.22, "asymmetry": 0.0, "isotope": "115In", "quadrupole_coupling_size_MHz": 78.8, "highest_NQR_line_MHz": 13.1}, "In3": {"Vzz_1e21_V_per_m2": 2.92, "asymmetry": 0.0, "isotope": "115In", "quadrupole_coupling_size_MHz": 54.6, "highest_NQR_line_MHz": 9.1}, "In4": {"Vzz_1e21_V_per_m2": 2.62, "asymmetry": 0.0, "isotope": "115In", "quadrupole_coupling_size_MHz": 49.0, "highest_NQR_line_MHz": 8.16}, "As1": {"Vzz_1e21_V_per_m2": -0.79, "asymmetry": 0.0, "Vzz_axis": "along c (towards a neighbouring In)", "isotope": "75As", "quadrupole_coupling_size_MHz": 5.95, "highest_NQR_line_MHz": 2.97}, "As2": {"Vzz_1e21_V_per_m2": -0.86, "asymmetry": 0.0, "Vzz_axis": "along c (towards a neighbouring In)", "isotope": "75As", "quadrupole_coupling_size_MHz": 6.47, "highest_NQR_line_MHz": 3.23}, "As3": {"Vzz_1e21_V_per_m2": -0.99, "asymmetry": 0.0, "Vzz_axis": "along c (towards a neighbouring In)", "isotope": "75As", "quadrupole_coupling_size_MHz": 7.46, "highest_NQR_line_MHz": 3.73}, "As4": {"Vzz_1e21_V_per_m2": -1.99, "asymmetry": 0.0, "Vzz_axis": "along c (towards a neighbouring Cd)", "isotope": "75As", "quadrupole_coupling_size_MHz": 14.9, "highest_NQR_line_MHz": 7.47}, "S": {"Vzz_1e21_V_per_m2": 2.58, "asymmetry": 0.0, "isotope": "33S", "quadrupole_coupling_size_MHz": 4.34, "highest_NQR_line_MHz": 2.17}}}, "ground_state": {"method": "r²SCAN+rVV10", "program": "dft", "energy_above_hull_meV_per_atom": 13, "magnetic_order": "none"}, "notes_on_the_results": {"notes": ["By Löwdin's projections, As2's p orbital along the axis of Vzz holds 1.27 electrons, and the two across it 1.25 each on average; As3's p orbital along the axis of Vzz holds 1.27 electrons, and the two across it 1.26 each on average; As4's p orbital along the axis of Vzz holds 1.44 electrons, and the two across it 1.26 each on average. These counts move charge from anions to cations, so they compare only between sites with like neighbours, and to about 0.03 electron. In our tests an imbalance of under 0.2 electron followed the gradient poorly.", "The remaining notes are on the crystal's structure and ground state.", "In r²SCAN+rVV10, a gap as narrow as this crystal's is often half the real one, or less."]}, "run_times": {"this_property": ["r²SCAN+rVV10 single point with electric field gradients (10 atoms, 169 k-points): 23 s on 4 vCPUs (AMD EPYC).", "r²SCAN+rVV10 single point (10 atoms, 169 k-points): 31 s on 4 vCPUs (AMD EPYC).", "Together these used 3.6 vCPU-minutes."]}}